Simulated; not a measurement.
{"formula": "PbSe", "space_group": "Fm-3m", "property": "the electronic and static permittivities, Born charges and optical vibrations at Γ", "method": {"name": "the dielectric response, starting from the crystal as relaxed in r²SCAN+D3", "program": "our DFT code", "run_in": "r²SCAN+D3", "as_run": ["Our DFT code calculated the response to a field and the vibrations at Γ by perturbation theory in r²SCAN+D3, for the relaxed crystal."], "by_quantity": ["birefringence: r²SCAN+D3, of the electrons alone, at long wavelengths; in size", "refractive index: r²SCAN+D3, of the electrons alone, at long wavelengths"], "in_general": "Perturbation theory gives the electronic permittivity and, except in most magnets, the Born charges. Where it can't take the ground state's functional, another stands in. Harmonic vibrations give the ions' part. Against measurements, r²SCAN's electronic permittivity was typically 5% off (HSE06's 2%), at worst 31% high or 66% low, and the top frequency 3%. Across 120 crystals, r²SCAN's static permittivity was typically 4% off below 20, and 21% above. Our DFT code gives the electrons' response and force constants. A repeat uses VASP. Our own scripts take slopes where runs give only forces or Berry phases, impose symmetry and sum rules, find the modes, and apply Gonze and Lee's formulas."}, "notes": ["Our DFT code calculated the response to a field and the vibrations at Γ by perturbation theory in r²SCAN+D3, for the relaxed crystal."], "caution": "Some of these results are doubtful; see the notes after them.", "values": {"electronic_permittivity": 17.58, "static_permittivity": 219.1, "refractive_index": 4.193, "birefringence": 0, "lowest_optical_vibration_at_Γ_in_cm⁻¹": 42, "highest_vibration_at_Γ_without_the_longitudinal_shift_in_cm⁻¹": 42, "highest_vibration_at_Γ_with_the_longitudinal_shift_in_cm⁻¹": 147}, "structure": {"cell": {"a": 6.14}, "sites": [["Pb", "4a", 0, 0, 0], ["Se", "4b", 0.5, 0.5, 0.5]], "relaxed_in": "r²SCAN+D3", "starting_structure": "a measured one from the Crystallography Open Database"}, "notes_on_the_results": {"notes": ["Electronic permittivity ε∞, with the ions held: 17.58. Well below the gap and above the vibrations, the mean gives a refractive index of 4.193. In r²SCAN+D3, whose gaps are usually too narrow, the least direct gap is only 0.60 eV, and spin–orbit coupling is left out, so the index and the figures that follow from it may be far off.", "Born charges in e, as means over directions: Pb +4.85, Se −4.85.", "Static permittivity, with the ions free and the cell held: 219. The ions' part comes from the vibration at 42 cm⁻¹, whose kinetic energy is 72% Se and 28% Pb.", "Optical vibrations at Γ, without the longitudinal shift, in cm⁻¹: 42* (×3). Those marked * are infrared-active. With the field that a long polar wave brings, the highest frequency in any direction is 147 cm⁻¹."], "on_the_method": {"caveats": ["In r²SCAN+D3, whose gaps are usually too narrow, the least direct gap is only 0.60 eV, and spin–orbit coupling is left out, so the index and the figures that follow from it may be far off."]}}, "run_times": {"this_calculation": ["Our DFT code, r²SCAN+D3 DFPT Γ-point phonons, permittivity and Born charges with their ground state (2 atoms, 9×9×9 k-mesh, 12×12×12 non-uniform k-mesh for the field's response in a reduced basis): 47 s on 4 vCPUs (Intel Xeon).", "Our DFT code, r²SCAN+D3 DFPT Γ-point phonons with their ground state (2 atoms, 14×14×14 k-mesh): 53 s on 16 vCPUs (Intel Xeon).", "Together these used 17 vCPU-minutes."]}}